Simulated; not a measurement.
{"formula": "Y2Ga3Ge2", "space_group": "C2/m", "property": "orbital make-up of the electronic states", "method": {"name": "r²SCAN, with Löwdin's projections of the states", "program": "our DFT code", "known_error": "In our tests on 61 crystals, our DFT code and VASP agreed within 0.05 eV on a centre and 1 point on a share nine times in ten, but another choice of orbitals often changes a share by 10 to 60% of itself, and typically moves a centre by 0.1 eV, or by 0.3 for an early metal's d and 0.7 for a metal's p."}, "notes": ["Our DFT code projects the states on free atoms' orbitals, made orthogonal by Löwdin's method, and our own script averages over energy, so counts and shares are approximate.", "A shell's centre is the mean energy of the middle 80% of its filled states, over all its element's atoms, and its marks are the means around their 10% and 90% points. Its count includes its share of the bonds, so a formally empty shell has one too.", "Energies are from the Fermi level, and states are counted down to −17 eV. A shell may have gaps between its marks, so its centre is a mean and needn't be a level. Weight in a distant band can pull a mark far out, and the centre too.", "Densities of states are of both spins, and are converged to about 5%, except beside narrow peaks and in dips. Those at the Fermi level are averaged over about 0.1 eV, so beside a steep edge they take in its tail.", "The rest of the states lies in shells that aren't named, such as most elements' outer s, or in no orbital, as between the atoms. Most metals' empty p shells aren't projected on, so their neighbours' counts and shares take in part of that weight.", "The d shell of Y is wide enough to take in part of the neighbours' states, so its weight in the filled states and at the Fermi level can be too high."], "values": {"filled_shells": {"Y 4d": {"electrons_per_atom": 2.2, "centre_eV": -2.53, "lower_mark_eV": -7.7, "upper_mark_eV": -0.5}, "Ga 4s": {"electrons_per_atom": 1.1, "centre_eV": -6.01, "lower_mark_eV": -9.9, "upper_mark_eV": -1.6}, "Ga 4p": {"electrons_per_atom": 1.9, "centre_eV": -3.6, "lower_mark_eV": -9.1, "upper_mark_eV": -0.8}, "Ge 4s": {"electrons_per_atom": 1.3, "centre_eV": -8.92, "lower_mark_eV": -11.2, "upper_mark_eV": -4.1}, "Ge 4p": {"electrons_per_atom": 2.8, "centre_eV": -3.34, "lower_mark_eV": -7.6, "upper_mark_eV": -1.1}}, "states_at_the_fermi_level_per_eV_per_atom": 0.28, "mean_states_per_eV_per_atom_in_ranges_from_the_fermi_level": {"−1.5 to 0 eV": 0.43, "−0.3 to 0 eV": 0.3, "0 to 0.3 eV": 0.28, "0 to 1.5 eV": 0.37}, "shares_at_the_fermi_level_percent": {"Y 4d": 42, "Ga 4p": 27, "Ge 4p": 17, "Ga 4s": 9, "Ge 4s": 2, "the rest": 3}, "states_at_the_fermi_level_per_eV_per_atom_of_its_element": {"Y 4d": 0.41, "Ga 4s": 0.055, "Ga 4p": 0.17, "Ge 4s": 0.024, "Ge 4p": 0.16}}, "structure": {"cell": {"a": 10.368, "b": 4.064, "c": 6.768, "beta": 100.98}, "sites": [["Y", "4i", 0.3848, 0, 0.693], ["Ga", "2a", 0, 0, 0], ["Ga", "4i", 0.3013, 0, 0.1296], ["Ge", "4i", 0.1001, 0, 0.6327]], "relaxed_in": "r²SCAN", "starting_structure": "a calculated one from the Alexandria database"}, "ground_state": {"method": "r²SCAN", "program": "our DFT code", "energy_above_hull_meV_per_atom": 65, "magnetic_order": "none"}, "notes_on_the_results": {"notes": ["Within 1.5 eV of the Fermi level the density of states, per eV and atom and averaged over about 0.1 eV, is highest (0.63) at −1.30 eV. Within 1.5 eV of the Fermi level it is lowest (0.24) at +0.40 eV."]}, "run_times": {"this_property": ["Our DFT code, r²SCAN single point with density of states (7 atoms, 600 k-points, 2,890-point k-mesh for the density of states): 43 s on 16 vCPUs (AMD EPYC)."]}}